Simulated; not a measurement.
{"formula": "Fe2Pd6Al", "space_group": "Fmmm", "property": "electric field gradients and quadrupole couplings", "method": {"name": "r²SCAN", "program": "our DFT code", "known_error": "In our tests on 74 crystals, none a known magnet or with a U, 83 quadrupole couplings lay typically 10% from the measured ones, but small ones can be far off, and in four salts with nearly degenerate d orbitals Fe's Mössbauer splittings were mostly 1.6 to 3 times too large."}, "notes": ["The gradients are for atoms at rest. Vzz is the tensor's principal value of largest size. A coupling is the size of eQVzz/h, for the isotope's tabulated quadrupole moment Q (Stone, IAEA, INDC(NDS)-0833, 2021). A site's number counts its element's sites in the structure's order.", "The gradients are those of the magnetic state, whose order, uneven filling of the orbitals or slight distortion can give a site a gradient or an asymmetry that the structure's symmetry forbids. Where it makes a site's atoms differ, the largest is given. An NQR line leaves out the hyperfine field of that order, which would split it.", "The remaining notes are on the crystal's structure and ground state.", "r²SCAN puts the magnetic metals Cr, Fe and Co too low in energy beside many of their compounds, so one that has been made can seem unstable, most of all where that element is among its competing phases.", "r²SCAN can give a metal moments that are too large, or that the real one lacks, and can choose the wrong order."], "caution": "Some of these results are doubtful; see the notes after them.", "values": {"sites": {"Fe": {"Vzz_1e21_V_per_m2": 2.66, "asymmetry": 0.2}, "Pd1": {"Vzz_1e21_V_per_m2": 0.37, "asymmetry": 0.53, "isotope": "105Pd", "quadrupole_coupling_size_MHz": 5.83, "highest_NQR_line_MHz": 1.67}, "Pd2": {"Vzz_1e21_V_per_m2": -1.12, "asymmetry": 0.03, "isotope": "105Pd", "quadrupole_coupling_size_MHz": 17.9, "highest_NQR_line_MHz": 5.37}, "Al": {"Vzz_1e21_V_per_m2": 0.02}}}, "structure": {"cell": {"a": 4.142, "b": 10.018, "c": 12.446}, "sites": [["Fe", "8i", 0, 0, 0.3326], ["Pd", "8h", 0, 0.3483, 0], ["Pd", "16m", 0, 0.1527, 0.166], ["Al", "4a", 0, 0, 0]], "relaxed_in": "r²SCAN", "starting_structure": "a calculated one from the Alexandria database"}, "ground_state": {"method": "r²SCAN", "program": "our DFT code", "energy_above_hull_meV_per_atom": 20, "magnetic_order": "ferromagnetic"}, "notes_on_the_results": {"notes": ["By Löwdin's projections, Al's p orbital along the axis of Vzz holds 0.78 electrons, and the two across it 0.79 each on average. These counts move charge from anions to cations, so they compare only between sites with like neighbours, and to about 0.03 electron. In our tests an imbalance of under 0.2 electron followed the gradient poorly.", "The gradient at Pd1 and Pd2 is what is left of large parts that cancel. In our repeats of gradients over 0.3 × 10²¹ V/m² that passed our other checks, our DFT code's and VASP's sizes differed by over a quarter at 3 of 36 sites of Pd and 12 of 55 of Pt.", "At Fe, Pd1 and Pd2, a coarser mesh of k-points may change the gradient by up to a quarter, or by 0.04 × 10²¹ V/m² where it is small.", "At Al the asymmetry comes out as 0.79, with Vzz along a, and 27Al's coupling and highest NQR line as 0.085 and 0.023 MHz. Only Vzz is given as a value, and it shows only that the gradient is near zero, since in a metal so small a one may be mostly the k-mesh's noise."]}, "run_times": {"this_property": ["Our DFT code, r²SCAN single point with electric field gradients, 2 runs (9 atoms, spin-polarised): 66 s (1,536 k-points) and 1.9 min (3,072 k-points) on 16 vCPUs (AMD EPYC).", "Our DFT code, r²SCAN single point (9 atoms, 648 k-points, spin-polarised): 48 s on 16 vCPUs (AMD EPYC).", "Together these used 62 vCPU-minutes."]}}